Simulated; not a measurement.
{"formula": "Sr2CrO5", "space_group": "C2/m", "property": "infrared spectrum", "method": {"name": "r²SCAN, from the harmonic vibrations at Γ and the Born charges", "program": "dft", "known_error": "In our tests of r²SCAN on 200 measured infrared and Raman lines of 41 crystals, half of the frequencies were within 1.6% and nine in ten within 7%, soft ones worst, but no intensity was compared with a measurement."}, "notes": ["By symmetry, the optical modes are 14Ag + 10Bg, seen in Raman spectra alone; and 8Au + 13Bu, seen in infrared spectra alone.", "Only a few kinds of bond are examined in naming a mode's motion, so it may also stretch others.", "The lines are at their harmonic, transverse frequencies, and a negative one is imaginary. Stability away from Γ wasn't calculated. Intensities are areas, averaged over directions and for a mole of the formula as it's written. A relative one has the largest as 100, and is null where symmetry forbids the line. Brackets give the direction of the field that is absorbed. Only the main shares of the kinetic energy are given."], "caution": "Some of these results are doubtful; see the notes after them.", "values": {"infrared_active_lines": 21, "strongest_line_cm-1": 857, "its_intensity_km_per_mol": 867, "total_intensity_km_per_mol": 4392, "highest_polar_longitudinal_frequency_cm-1": 993, "lines": [{"frequency_cm-1": -24, "symmetry": "Au (∥ b)", "relative_intensity": 4, "raman_active": false, "kinetic_energy": "O 80%", "motion": "turns CrO₄ groups"}, {"frequency_cm-1": 36, "symmetry": "Bg", "relative_intensity": null, "raman_active": true, "kinetic_energy": "O 46%, Sr 38%, Cr 16%"}, {"frequency_cm-1": 49, "symmetry": "Bg", "relative_intensity": null, "raman_active": true, "kinetic_energy": "Sr 48%, O 44%"}, {"frequency_cm-1": 66, "symmetry": "Ag", "relative_intensity": null, "raman_active": true, "kinetic_energy": "Sr 86%"}, {"frequency_cm-1": 79, "symmetry": "Bu (⊥ b)", "relative_intensity": 10, "raman_active": false, "kinetic_energy": "Sr 51%, O 41%"}, {"frequency_cm-1": 86, "symmetry": "Au (∥ b)", "relative_intensity": 8, "raman_active": false, "kinetic_energy": "O 61%, Sr 26%"}, {"frequency_cm-1": 92, "symmetry": "Ag", "relative_intensity": null, "raman_active": true, "kinetic_energy": "Sr 60%, Cr 20%, O 19%"}, {"frequency_cm-1": 96, "symmetry": "Bg", "relative_intensity": null, "raman_active": true, "kinetic_energy": "O 96%", "motion": "turns CrO₄ groups"}, {"frequency_cm-1": 102, "symmetry": "Bu (⊥ b)", "relative_intensity": 3, "raman_active": false, "kinetic_energy": "Sr 59%, O 25%, Cr 15%"}, {"frequency_cm-1": 106, "symmetry": "Ag", "relative_intensity": null, "raman_active": true, "kinetic_energy": "O 61%, Cr 31%", "motion": "shifts CrO₄ groups"}, {"frequency_cm-1": 124, "symmetry": "Bg", "relative_intensity": null, "raman_active": true, "kinetic_energy": "Sr 53%, O 27%, Cr 20%"}, {"frequency_cm-1": 125, "symmetry": "Au (∥ b)", "relative_intensity": 2, "raman_active": false, "kinetic_energy": "O 86%", "motion": "turns CrO₄ groups"}, {"frequency_cm-1": 130, "symmetry": "Bu (⊥ b)", "relative_intensity": 2, "raman_active": false, "kinetic_energy": "Sr 73%, O 16%"}, {"frequency_cm-1": 147, "symmetry": "Bg", "relative_intensity": null, "raman_active": true, "kinetic_energy": "O 56%, Sr 44%"}, {"frequency_cm-1": 147, "symmetry": "Bu (⊥ b)", "relative_intensity": 4, "raman_active": false, "kinetic_energy": "O 73%, Sr 22%", "motion": "turns CrO₄ groups"}, {"frequency_cm-1": 166, "symmetry": "Ag", "relative_intensity": null, "raman_active": true, "kinetic_energy": "O 62%, Sr 26%"}, {"frequency_cm-1": 170, "symmetry": "Ag", "relative_intensity": null, "raman_active": true, "kinetic_energy": "Sr 89%"}, {"frequency_cm-1": 176, "symmetry": "Bu (⊥ b)", "relative_intensity": 13, "raman_active": false, "kinetic_energy": "Sr 60%, O 23%, Cr 17%"}, {"frequency_cm-1": 181, "symmetry": "Au (∥ b)", "relative_intensity": 0, "raman_active": false, "kinetic_energy": "Sr 85%"}, {"frequency_cm-1": 182, "symmetry": "Ag", "relative_intensity": null, "raman_active": true, "kinetic_energy": "O 50%, Sr 28%, Cr 22%"}, {"frequency_cm-1": 224, "symmetry": "Ag", "relative_intensity": null, "raman_active": true, "kinetic_energy": "Sr 98%"}, {"frequency_cm-1": 315, "symmetry": "Bg", "relative_intensity": null, "raman_active": true, "kinetic_energy": "O 94%"}, {"frequency_cm-1": 350, "symmetry": "Bu (⊥ b)", "relative_intensity": 19, "raman_active": false, "kinetic_energy": "O 96%", "motion": "bends CrO₄ groups"}, {"frequency_cm-1": 351, "symmetry": "Bg", "relative_intensity": null, "raman_active": true, "kinetic_energy": "O 96%", "motion": "bends CrO₄ groups"}, {"frequency_cm-1": 354, "symmetry": "Au (∥ b)", "relative_intensity": 0, "raman_active": false, "kinetic_energy": "O 97%", "motion": "bends CrO₄ groups"}, {"frequency_cm-1": 359, "symmetry": "Bg", "relative_intensity": null, "raman_active": true, "kinetic_energy": "O 95%"}, {"frequency_cm-1": 366, "symmetry": "Ag", "relative_intensity": null, "raman_active": true, "kinetic_energy": "O 99%", "motion": "bends CrO₄ groups"}, {"frequency_cm-1": 375, "symmetry": "Au (∥ b)", "relative_intensity": 58, "raman_active": false, "kinetic_energy": "O 91%"}, {"frequency_cm-1": 381, "symmetry": "Au (∥ b)", "relative_intensity": 9, "raman_active": false, "kinetic_energy": "O 80%, Cr 18%", "motion": "bends CrO₄ groups"}, {"frequency_cm-1": 386, "symmetry": "Bu (⊥ b)", "relative_intensity": 16, "raman_active": false, "kinetic_energy": "O 80%, Cr 16%", "motion": "bends CrO₄ groups"}, {"frequency_cm-1": 402, "symmetry": "Bg", "relative_intensity": null, "raman_active": true, "kinetic_energy": "O 82%, Cr 17%", "motion": "bends CrO₄ groups"}, {"frequency_cm-1": 404, "symmetry": "Ag", "relative_intensity": null, "raman_active": true, "kinetic_energy": "O 84%, Cr 15%", "motion": "bends CrO₄ groups"}, {"frequency_cm-1": 412, "symmetry": "Bu (⊥ b)", "relative_intensity": 1, "raman_active": false, "kinetic_energy": "O 76%, Cr 24%", "motion": "bends CrO₄ groups"}, {"frequency_cm-1": 422, "symmetry": "Bu (⊥ b)", "relative_intensity": 33, "raman_active": false, "kinetic_energy": "O 94%"}, {"frequency_cm-1": 425, "symmetry": "Ag", "relative_intensity": null, "raman_active": true, "kinetic_energy": "O 81%, Cr 19%", "motion": "bends CrO₄ groups"}, {"frequency_cm-1": 451, "symmetry": "Bu (⊥ b)", "relative_intensity": 49, "raman_active": false, "kinetic_energy": "O 88%"}, {"frequency_cm-1": 532, "symmetry": "Ag", "relative_intensity": null, "raman_active": true, "kinetic_energy": "O 96%"}, {"frequency_cm-1": 857, "symmetry": "Au (∥ b)", "relative_intensity": 100, "raman_active": false, "kinetic_energy": "O 65%, Cr 35%", "motion": "stretches Cr–O antisymmetrically"}, {"frequency_cm-1": 873, "symmetry": "Bu (⊥ b)", "relative_intensity": 36, "raman_active": false, "kinetic_energy": "O 87%", "motion": "stretches Cr–O"}, {"frequency_cm-1": 874, "symmetry": "Bg", "relative_intensity": null, "raman_active": true, "kinetic_energy": "O 65%, Cr 35%", "motion": "stretches Cr–O antisymmetrically"}, {"frequency_cm-1": 883, "symmetry": "Ag", "relative_intensity": null, "raman_active": true, "kinetic_energy": "O 91%", "motion": "stretches Cr–O"}, {"frequency_cm-1": 940, "symmetry": "Bu (⊥ b)", "relative_intensity": 61, "raman_active": false, "kinetic_energy": "O 78%, Cr 22%", "motion": "stretches Cr–O"}, {"frequency_cm-1": 942, "symmetry": "Ag", "relative_intensity": null, "raman_active": true, "kinetic_energy": "O 72%, Cr 28%", "motion": "stretches Cr–O antisymmetrically"}, {"frequency_cm-1": 947, "symmetry": "Ag", "relative_intensity": null, "raman_active": true, "kinetic_energy": "O 69%, Cr 31%", "motion": "stretches Cr–O antisymmetrically"}, {"frequency_cm-1": 952, "symmetry": "Bu (⊥ b)", "relative_intensity": 78, "raman_active": false, "kinetic_energy": "O 69%, Cr 31%", "motion": "stretches Cr–O antisymmetrically"}]}, "structure": {"cell": {"a": 13.186, "b": 5.84, "c": 7.247, "beta": 112.35}, "sites": [["Sr", "4i", -0.0025, 0, 0.2423], ["Sr", "4i", 0.3508, 0, 0.8909], ["Cr", "4i", 0.3226, 0, 0.3567], ["O", "4g", 0, 0.2481, 0], ["O", "4i", 0.2018, 0, 0.3695], ["O", "4i", 0.4139, 0, 0.5836], ["O", "8j", 0.1659, 0.2699, 0.7689]], "relaxed_in": "r²SCAN", "starting_structure": "a calculated one from the Open Quantum Materials Database"}, "ground_state": {"method": "r²SCAN", "program": "dft", "energy_above_hull_meV_per_atom": 61, "magnetic_order": "none"}, "notes_on_the_results": {"notes": ["The Born charges, as means over directions and each element's atoms, are 2.59 for Sr, 3.00 for Cr and −1.63 for O. A line's dipole needn't follow from the mean Born charges, since their principal values run from −3.02 to −0.52 for O.", "The lowest vibration at Γ, at 24i cm⁻¹, is too near zero to tell whether the crystal would distort.", "The remaining notes are on the crystal's structure and ground state.", "At its size, the gap in r²SCAN is typically 20 to 40% too narrow, by our tests, and can be under half the real one."]}, "run_times": {"this_property": ["r²SCAN DFPT Γ-point phonons, permittivity and Born charges with their ground state (16 atoms, 96 k-points, further k-points of its own for the field's response): 66 s on 16 vCPUs (AMD EPYC)."]}}